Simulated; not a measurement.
{"formula": "CaMgIn4S8", "space_group": "R3m", "property": "piezoelectric response", "method": {"name": "r²SCAN, from the Berry phases and stresses of strained cells, the Born charges and the vibrations at Γ, at 0 K", "program": "dft", "known_error": "In our tests of r²SCAN on three crystals like wurtzite, d₃₃ was 2 to 20% from the measured one, and a soft crystal's coefficients, or those whose electrons' and atoms' parts largely cancel, can be much further off."}, "notes": ["The coefficients are the independent ones of one domain, in Voigt's notation, with x along a and y in the plane of a and b. e is for a held strain, and d for a free crystal. Both change sign in the inverted crystal."], "values": {"largest_longitudinal_e_C_per_m2": 0.49, "largest_longitudinal_d_pC_per_N": 9.3, "largest_shear_d_pC_per_N": 14.7, "size_of_hydrostatic_d_pC_per_N": 0.7, "largest_longitudinal_g_mV_m_per_N": 79.1, "largest_thickness_coupling_k2_percent": 2.2, "largest_shear_thickness_coupling_k2_percent": 4.9, "largest_clamped_film_e31f_C_per_m2": 0.49, "largest_harvesting_figure_GPa": 2.1, "e_C_per_m2": {"e15": -0.17, "e22": 0.31, "e31": -0.24, "e33": 0.49}, "d_pC_per_N": {"d15": -2.5, "d22": 6.5, "d31": -4.3, "d33": 9.3}, "elastic_constants_GPa": {"C11": 101, "C12": 57.1, "C13": 47.7, "C33": 96.7, "C44": 14.6, "C14": 10.2}}, "structure": {"cell": {"a": 7.781, "c": 18.93}, "sites": [["Ca", "3a", 0, 0, 0], ["Mg", "3a", 0, 0, 0.3747], ["In", "3a", 0, 0, 0.7592], ["In", "9b", 0.1617, 0.8383, 0.2141], ["S", "3a", 0, 0, 0.1391], ["S", "3a", 0, 0, 0.623], ["S", "9b", 0.1537, 0.8463, 0.4651], ["S", "9b", 0.1844, 0.8156, 0.9586]], "relaxed_in": "r²SCAN", "starting_structure": "a calculated one from the Alexandria database"}, "ground_state": {"method": "r²SCAN", "program": "dft", "energy_above_hull_meV_per_atom": 55, "magnetic_order": "none"}, "notes_on_the_results": {"notes": ["The longitudinal e is largest in size along c, at +0.49 C/m². Of that, +0.11 comes from the electrons with the atoms held, and +0.38 from the atoms' shifts, to which the vibration at 118 cm⁻¹ (39% In, 31% Ca and 28% S, by kinetic energy) gives +0.21.", "A plate's most nearly longitudinal thickness vibration has a coupling k² of up to 2.2%, with the plate's normal along c. Along it, the static permittivity with the cell held is 12.6, and the stiffness against stretching is 97 GPa. A shear thickness vibration's k² is up to 4.9%, with the normal along (x, y, z) = (0.00, −0.58, 0.81). Its motion is along (x, y, z) = (0.00, 0.78, 0.62), with an e of 0.40 C/m² in size and a stiffness at zero field of 27.5 GPa. The static permittivity along that normal is 12.8.", "In a film that its substrate holds in the plane, the transverse coefficient e₃₁,f, which is the charge on its faces for a stretch in the plane, is up to 0.49 C/m² in size, with the film's normal along any direction 2° from c. With that normal, e₃₁,f is −0.49 C/m² for a stretch along (x, y, z) = (−0.67, 0.74, 0.02) if the normal lies between x and z, against −0.48 for one across that. Of the −0.49, −0.10 comes from the electrons with the atoms held, and −0.39 from the atoms' shifts, to which the vibration at 118 cm⁻¹ (39% In, 31% Ca and 28% S, by kinetic energy) gives −0.23. The harvesting figure e₃₁,f²/ε is up to 2.1 GPa, with the normal along (x, y, z) = (0.03, 0.00, 1.00), where the film's relative permittivity is 12.9.", "In size, the largest longitudinal d is 9.3 pC/N, along c. The largest voltage coefficient g of a plate with electrodes on its faces, which is d over the free crystal's permittivity, both along its normal, is 79.1 mV m/N, along c. The largest shear coefficient of any cut is 14.7 pC/N in size, with the field along (x, y, z) = (0.00, −0.63, 0.78), and the shear in a plane that contains the field. The hydrostatic coefficient, which is the polarisation that an equal pressure on all sides gives, is 0.7 pC/N in size. For a field along the polar axis, in whichever sense gives the larger result, the least of the three principal strain coefficients is −4.3 pC/N.", "The remaining notes are on the crystal's structure and ground state.", "At its size, the gap in r²SCAN is typically 20 to 40% too narrow, by our tests, and can be under half the real one."]}, "run_times": {"this_property": ["r²SCAN DFPT Γ-point phonons, permittivity and Born charges with their ground state (14 atoms, 4×4×4 k-mesh, further k-points of its own for the field's response): 2.2 min on 16 vCPUs (Intel Xeon).", "r²SCAN single point with Berry-phase polarisation (14 atoms, 5×5×5 k-mesh): 22 s on 4 vCPUs (Intel Xeon).", "r²SCAN single point with Berry-phase polarisation, 4 runs (14 atoms, 5×5×5 k-mesh): 6 to 22 s each on 16 vCPUs, summing to 71 s.", "Together these used 56 vCPU-minutes."]}}